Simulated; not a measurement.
{"property": "core-level binding energies and their shifts (XPS)", "surface": "bare W(110)", "species": "What this step leaves on the surface.", "step": "Dissociative adsorption, on bare W(110): Cu(acac)₂ dissociates at its bond to acac", "equation": "Cu(acac)₂ → Cu(acac)* + acac*", "notation": "A star marks what is bound to the surface. acac is acetylacetonato.", "molecules": ["Cu(acac)₂, bis(acetylacetonato)copper"], "structure_from": "r²SCAN+rVV10 in our DFT code relaxed it, after a search with a learned potential. In that functional the step's energy is -5.70 eV, where a negative one is downhill. That doesn't show that the step occurs, and the product may have lower forms.", "series": ["Core levels after a step on several surfaces: Cu(acac)₂ dissociates at its bond to acac, changing the surface"], "slab": "The slab was cut from the bulk crystal, with 4 atomic layers. The lowest 2 are held at the bulk's places. Here its cell has 64 W, Cu, 10 C, 4 O and 14 H in all, on 1.13 nm², which makes 0.88 of the added species per nm².", "definition": "A binding energy is the energy that takes one electron out of that atom's core shell, with the other electrons relaxed and the nuclei held, as in the main line of an X-ray photoelectron spectrum (XPS). It counts from the Fermi level. For a shift from a gas, the clean face's work function is added. A shift is this line less the other, so that a positive one is a higher binding energy. Its initial-state part is the change in the depth of the shell's Kohn–Sham level without a hole, and its final-state part is the rest, which is negative where the hole is better screened. Satellites, multiplets and vibrations are left out.", "method": "Plane-wave PAW DFT in VASP 6.6.1, in r²SCAN, RPBE and PBEsol, all on that one structure, with a cutoff of 450 eV, real-space projectors, Gaussian smearing of 0.15 eV, a Γ-centred 3×3 mesh, and the Coulomb kernel cut off across the vacuum. The PAW files are W_sv_GW, Cu, C, O and H. Each energy is the difference of two self-consistent total energies, with and without the hole (ΔSCF). The hole is spherical and has no spin, and the rest of the core is frozen. The runs have no spin. The electron goes to the Fermi level. Our own classical correction, for a charge and its mirror image with the calculated dipole, takes out the repulsion of the hole's periodic images. Charges are Bader's, from critic2, and count the hole's own. They're only a rough guide to a shift, since a hole makes its atom's basin swell, and the border between two atoms of one element moves easily. So a species' gain of Bader electrons overstates what the hole draws from the slab, most of all where its atom is bonded to the surface. A bond here is a distance within about 0.4 Å of the sum of two covalent radii.", "scale": "The calculation gives only differences, so each functional is made to match one measured line of each element, which no shift depends on: Cu 2p3/2 at 932.7 eV from the Fermi level in copper (as given by the X-Ray Data Booklet); O 1s at 539.9 eV in H2O gas (as given by Ozaki et al., 2016); C 1s at 290.84 eV in CH4 gas (as given by Wang and Chong, 2025); W 4f7/2 at 31.4 eV from the Fermi level in tungsten (as given by the X-Ray Data Booklet).", "known_errors": "Our lab check was on faces of metals, clean and with atoms or small molecules. r²SCAN missed 19 measured shifts of the substrate's own top atoms by 0.07 eV on average, or 20% of their mean size (RPBE by 0.06 eV and PBEsol by 0.06 eV), and by 0.1 at most, and had the right sign in 15 of the 15 of 0.2 eV or more. It missed 34 binding energies by 0.20 eV on average, or 0.05% (RPBE by 0.26 eV and PBEsol by 0.27 eV), and by 0.7 at most. In a change of those from one species or surface to another it missed by 0.29 eV, or 23% of the changes' mean size. That met our own marks. It had no case like this one, with such a species on this sort of substrate, so these values' errors may be larger. A transition metal's own line in a compound is less sure: r²SCAN missed 6 measured shifts of Ti, Cr, Fe and Co between gases by 0.45 eV on average, or 18% (HSE06 by 0.30 eV). The scale of Cu is set in a metallic crystal, and carries over to other materials less well. On such scales r²SCAN's binding energies of gases were off from measurements by -0.1 to +0.1 eV for Sn, -1.2 to -0.3 eV for Ti, -1.1 to -0.3 eV for Cr, +0.3 to +0.4 eV for Fe and +0.2 to +0.9 eV for Co (at most 0.3%), and no other element was tested. A distance between such a line and another element's has that error too, and shifts between like compounds should be surer. On the molecules by which we chose the PAW files, r²SCAN's shifts differed on average from those of all-electron PySCF, whose whole core relaxes, by 0.09 eV for Cu (16%; 3 molecules; 0.10 eV in the final-state part alone), 0.03 eV for O (2%; 8 molecules; 0.05 eV in the final-state part alone), 0.05 eV for C (1%; 10 molecules; 0.03 eV in the final-state part alone) and 0.07 eV for W (1%; 4 molecules; 0.03 eV in the final-state part alone). In tests on Al, Cu or Ru, a line moved by 0.02 eV on average and 0.07 at most with the holes twice as far apart, at the same coverage (6 holes, in PBEsol); by 0.01 eV on average and 0.02 at most with a finer k-mesh (6 holes, in PBEsol); by 0.04 eV on average and 0.14 at most with a cutoff of 600 eV and exact projectors (6 holes, in r²SCAN). At the top of a tall species the holes' distance moved one by 0.11 eV. No thicker slab of a metal was tested. No shift of a surface species from a free molecule was checked against measurements, and such a one also has the error of the face's vacuum level. The lines are for this coverage, and include the field of the species in the other cells. In three PBEsol tests outside metals, a quarter of the coverage moved a line by 0.14 to 0.37 eV, or 14 to 27% of the species' change to the vacuum level. A line also depends on its structure: bonds 0.02 Å shorter moved one molecule's Hf 4f by 0.22 eV.", "doubts_on_the_structure": ["Each line's atom is described by its bonds in the structure that was used."], "not_calculated": "The lines of 8 further sorts of atom in or beside the species.", "substrate": {"about": "Its own lines are of a hole in a supercell of 64 atoms of the bulk crystal, at the slab's calculated lattice. The scales' crystals have lattices of their own, so even a pure metal's line can differ a little from the one that sets its scale.", "binding_energy_eV": {"W 4f7/2": {"r²SCAN": 31.39, "RPBE": 31.39, "PBEsol": 31.39}}, "clean_face's_work_function_eV": {"r²SCAN": 4.92, "RPBE": 4.68, "PBEsol": 4.92}, "work_function_with_the_species_in_r²SCAN_eV": 3.79}, "lines": [{"line": "Cu 2p3/2", "atom": "Cu1", "which_is": "Cu in C5H7CuO2, bonded to 2 O, and to 2 W of the surface", "atoms_like_it_with_itself": 1, "bond_lengths_ang": {"O": [1.97, 2.0], "surface W": [2.53, 2.6]}, "height_over_the_clean_face's_outermost_heavy_atom_ang": 2.0, "binding_energy_eV": {"r²SCAN": 932.46, "RPBE": 932.48, "PBEsol": 932.52}, "shifts": [{"from": "free Cu(hfac)(vtms)'s Cu bonded to 2 O and 2 C", "eV": {"r²SCAN": -2.3, "RPBE": -2.39, "PBEsol": -2.27}, "initial-state_part_in_r²SCAN_eV": 0.47, "final-state_part_in_r²SCAN_eV": -2.77}], "in_r²SCAN": {"bader_charge_without_and_with_the_hole_e": [0.37, 0.81], "species'_gain_of_bader_electrons_with_the_hole": 0.71, "correction_for_the_hole's_images_already_included_eV": 0.0}}, {"line": "O 1s", "atom": "O2", "which_is": "O in C5H7O2, bonded to C, and to 3 W of the surface", "atoms_like_it_with_itself": 1, "bond_lengths_ang": {"C": [1.45], "surface W": [2.14, 2.14, 2.35]}, "height_over_the_clean_face's_outermost_heavy_atom_ang": 1.5, "binding_energy_eV": {"r²SCAN": 532.12, "RPBE": 532.17, "PBEsol": 532.37}, "shifts": [{"from": "free H2O's O bonded to 2 H", "eV": {"r²SCAN": -2.86, "RPBE": -3.05, "PBEsol": -2.61}, "initial-state_part_in_r²SCAN_eV": 2.78, "final-state_part_in_r²SCAN_eV": -5.64}], "in_r²SCAN": {"bader_charge_without_and_with_the_hole_e": [-1.17, -0.77], "species'_gain_of_bader_electrons_with_the_hole": 0.75, "correction_for_the_hole's_images_already_included_eV": 0.0}}, {"line": "C 1s", "atom": "C3", "which_is": "C in C5H7CuO2, bonded to H and 2 C, and to 2 W of the surface", "atoms_like_it_with_itself": 1, "bond_lengths_ang": {"H": [1.14], "C": [1.48, 1.56], "surface W": [2.35, 2.48]}, "height_over_the_clean_face's_outermost_heavy_atom_ang": 1.9, "binding_energy_eV": {"r²SCAN": 284.4, "RPBE": 284.46, "PBEsol": 284.58}, "shifts": [{"from": "free CH4's C bonded to 4 H", "eV": {"r²SCAN": -1.53, "RPBE": -1.69, "PBEsol": -1.34}, "initial-state_part_in_r²SCAN_eV": 2.72, "final-state_part_in_r²SCAN_eV": -4.25}], "in_r²SCAN": {"bader_charge_without_and_with_the_hole_e": [-0.38, -1.13], "species'_gain_of_bader_electrons_with_the_hole": 0.81, "correction_for_the_hole's_images_already_included_eV": 0.0}}, {"line": "O 1s", "atom": "O4", "which_is": "O in C5H7O2, bonded to C, and to 2 W of the surface", "atoms_like_it_with_itself": 1, "bond_lengths_ang": {"C": [1.4], "surface W": [2.11, 2.18]}, "height_over_the_clean_face's_outermost_heavy_atom_ang": 1.7, "binding_energy_eV": {"r²SCAN": 531.63, "RPBE": 531.67, "PBEsol": 531.85}, "shifts": [{"from": "free H2O's O bonded to 2 H", "eV": {"r²SCAN": -3.35, "RPBE": -3.55, "PBEsol": -3.13}, "initial-state_part_in_r²SCAN_eV": 2.03, "final-state_part_in_r²SCAN_eV": -5.38}], "in_r²SCAN": {"bader_charge_without_and_with_the_hole_e": [-1.18, -0.76], "species'_gain_of_bader_electrons_with_the_hole": 0.68, "correction_for_the_hole's_images_already_included_eV": 0.0}}, {"line": "O 1s", "atom": "O5", "which_is": "O in C5H7CuO2, bonded to C and Cu, and to W of the surface", "atoms_like_it_with_itself": 1, "bond_lengths_ang": {"C": [1.44], "Cu": [2.0], "surface W": [2.01]}, "height_over_the_clean_face's_outermost_heavy_atom_ang": 2.0, "binding_energy_eV": {"r²SCAN": 530.76, "RPBE": 530.84, "PBEsol": 531.03}, "shifts": [{"from": "free H2O's O bonded to 2 H", "eV": {"r²SCAN": -4.22, "RPBE": -4.38, "PBEsol": -3.95}, "initial-state_part_in_r²SCAN_eV": 1.4, "final-state_part_in_r²SCAN_eV": -5.62}], "in_r²SCAN": {"bader_charge_without_and_with_the_hole_e": [-1.11, -0.74], "species'_gain_of_bader_electrons_with_the_hole": 0.75, "correction_for_the_hole's_images_already_included_eV": 0.0}}, {"line": "C 1s", "atom": "C6", "which_is": "C in C5H7CuO2, bonded to O and 2 C, and to W of the surface", "atoms_like_it_with_itself": 1, "bond_lengths_ang": {"O": [1.44], "C": [1.51, 1.56], "surface W": [2.24]}, "height_over_the_clean_face's_outermost_heavy_atom_ang": 2.1, "binding_energy_eV": {"r²SCAN": 284.89, "RPBE": 284.93, "PBEsol": 285.1}, "shifts": [{"from": "free CH4's C bonded to 4 H", "eV": {"r²SCAN": -1.03, "RPBE": -1.22, "PBEsol": -0.82}, "initial-state_part_in_r²SCAN_eV": 3.19, "final-state_part_in_r²SCAN_eV": -4.22}], "in_r²SCAN": {"bader_charge_without_and_with_the_hole_e": [0.2, -0.56], "species'_gain_of_bader_electrons_with_the_hole": 0.84, "correction_for_the_hole's_images_already_included_eV": -0.01}}, {"line": "C 1s", "atom": "C7", "which_is": "C in C5H7O2, bonded to H and 2 C, and to W of the surface", "atoms_like_it_with_itself": 1, "bond_lengths_ang": {"H": [1.08], "C": [1.42, 1.47], "surface W": [2.41]}, "height_over_the_clean_face's_outermost_heavy_atom_ang": 2.3, "binding_energy_eV": {"r²SCAN": 284.16, "RPBE": 284.19, "PBEsol": 284.32}, "shifts": [{"from": "free CH4's C bonded to 4 H", "eV": {"r²SCAN": -1.76, "RPBE": -1.96, "PBEsol": -1.6}, "initial-state_part_in_r²SCAN_eV": 2.44, "final-state_part_in_r²SCAN_eV": -4.2}], "in_r²SCAN": {"bader_charge_without_and_with_the_hole_e": [-0.21, -1.25], "species'_gain_of_bader_electrons_with_the_hole": 0.88, "correction_for_the_hole's_images_already_included_eV": 0.0}}, {"line": "O 1s", "atom": "O8", "which_is": "O in C5H7CuO2, bonded to C and Cu", "atoms_like_it_with_itself": 1, "bond_lengths_ang": {"C": [1.25], "Cu": [1.97]}, "height_over_the_clean_face's_outermost_heavy_atom_ang": 3.4, "binding_energy_eV": {"r²SCAN": 531.27, "RPBE": 531.23, "PBEsol": 531.37}, "shifts": [{"from": "free H2O's O bonded to 2 H", "eV": {"r²SCAN": -3.71, "RPBE": -3.99, "PBEsol": -3.62}, "initial-state_part_in_r²SCAN_eV": 1.39, "final-state_part_in_r²SCAN_eV": -5.1}], "in_r²SCAN": {"bader_charge_without_and_with_the_hole_e": [-1.18, -0.76], "species'_gain_of_bader_electrons_with_the_hole": 0.89, "correction_for_the_hole's_images_already_included_eV": -0.01}}, {"line": "W 4f7/2", "atom": "W9", "which_is": "surface W bonded to 10 W, and to C and O of the species", "atoms_like_it_with_itself": 1, "bond_lengths_ang": {"W": "2.71 to 3.27", "species C": [2.17], "species O": [2.35]}, "height_over_the_clean_face's_outermost_heavy_atom_ang": 0.1, "binding_energy_eV": {"r²SCAN": 31.44, "RPBE": 31.42, "PBEsol": 31.42}, "shifts": [{"from": "the substrate's own line", "eV": {"r²SCAN": 0.05, "RPBE": 0.03, "PBEsol": 0.03}, "initial-state_part_in_r²SCAN_eV": 0.17, "final-state_part_in_r²SCAN_eV": -0.12}], "in_r²SCAN": {"bader_charge_without_and_with_the_hole_e": [0.33, -0.24], "correction_for_the_hole's_images_already_included_eV": 0.0}}, {"line": "W 4f7/2", "atom": "W10", "which_is": "surface W bonded to H and 10 W, and to C of the species", "atoms_like_it_with_itself": 1, "bond_lengths_ang": {"H": [2.06], "W": "2.65 to 3.19", "species C": [2.48]}, "height_over_the_clean_face's_outermost_heavy_atom_ang": 0.0, "binding_energy_eV": {"r²SCAN": 31.15, "RPBE": 31.17, "PBEsol": 31.18}, "shifts": [{"from": "the substrate's own line", "eV": {"r²SCAN": -0.24, "RPBE": -0.22, "PBEsol": -0.21}, "initial-state_part_in_r²SCAN_eV": -0.13, "final-state_part_in_r²SCAN_eV": -0.11}], "in_r²SCAN": {"bader_charge_without_and_with_the_hole_e": [0.13, -0.46], "correction_for_the_hole's_images_already_included_eV": 0.0}}, {"line": "W 4f7/2", "atom": "W11", "which_is": "surface W bonded to 10 W, and to C and Cu of the species", "atoms_like_it_with_itself": 1, "bond_lengths_ang": {"W": "2.69 to 3.29", "species C": [2.35], "species Cu": [2.6]}, "height_over_the_clean_face's_outermost_heavy_atom_ang": 0.0, "binding_energy_eV": {"r²SCAN": 31.19, "RPBE": 31.2, "PBEsol": 31.21}, "shifts": [{"from": "the substrate's own line", "eV": {"r²SCAN": -0.2, "RPBE": -0.19, "PBEsol": -0.18}, "initial-state_part_in_r²SCAN_eV": -0.09, "final-state_part_in_r²SCAN_eV": -0.11}], "in_r²SCAN": {"bader_charge_without_and_with_the_hole_e": [0.25, -0.35], "correction_for_the_hole's_images_already_included_eV": 0.0}}, {"line": "W 4f7/2", "atom": "W12", "which_is": "surface W bonded to 10 W, and to O and Cu of the species", "atoms_like_it_with_itself": 1, "bond_lengths_ang": {"W": "2.66 to 3.29", "species O": [2.14], "species Cu": [2.53]}, "height_over_the_clean_face's_outermost_heavy_atom_ang": 0.0, "binding_energy_eV": {"r²SCAN": 31.33, "RPBE": 31.34, "PBEsol": 31.35}, "shifts": [{"from": "the substrate's own line", "eV": {"r²SCAN": -0.06, "RPBE": -0.05, "PBEsol": -0.04}, "initial-state_part_in_r²SCAN_eV": 0.03, "final-state_part_in_r²SCAN_eV": -0.09}], "in_r²SCAN": {"bader_charge_without_and_with_the_hole_e": [0.23, -0.35], "correction_for_the_hole's_images_already_included_eV": 0.0}}], "agreement_of_the_functionals": {"shifts_whose_sign_they_agree_on": 10, "shifts_whose_sign_they_disagree_on": 0, "other_shifts_within_0.1_eV_of_zero_in_one_or_more": 2, "their_mean_span": "0.25 eV, or 14% of the shifts' mean size"}, "clean_face's_top_atoms'_binding_energies_in_r²SCAN_eV": ["W bonded to 10 W, 0.0 Å deep: 31.16", "W bonded to 14 W, 2.2 Å deep: 31.40"], "structure": {"about": "In Å, with z along the outward normal. The atoms with lines are numbered, and the rest of the species and the slab's nearest atoms follow.", "cell_ang": [[10.951, 0.0, 0.0], [-3.65, 10.325, 0.0], [0.0, 0.0, 22.0]], "atoms": ["Cu1 0.00 0.00 0.00", "O2 -0.96 2.19 -0.52", "C3 1.18 -2.49 -0.08", "O4 -3.69 1.79 -0.31", "O5 -1.14 -1.64 0.05", "C6 -0.33 -2.83 0.13", "C7 -2.50 3.84 0.29", "O8 1.26 -0.61 1.39", "W9 -0.55 4.09 -1.84", "W10 2.25 -3.66 -1.99", "W11 1.35 -1.08 -1.94", "W12 0.45 1.50 -1.98", "C -0.63 -3.41 1.50", "C 1.82 -1.65 0.95", "C 3.09 -2.09 1.61", "H 0.00 -4.26 1.74", "H -0.48 -2.64 2.26", "H -1.68 -3.73 1.55", "H 1.74 -3.49 0.00", "H 3.67 -2.76 0.97", "H 2.81 -2.64 2.52", "H 3.68 -1.23 1.91", "C -4.87 3.37 1.08", "C -3.71 3.12 0.15", "C -1.09 3.47 0.16", "C -0.22 3.53 1.39", "H -5.81 3.01 0.65", "H -4.70 2.83 2.02", "H -4.97 4.43 1.30", "H -2.63 4.76 0.84", "H 0.81 3.27 1.14", "H -0.59 2.85 2.17", "H -0.23 4.55 1.78", "W -1.53 -1.13 -1.85", "W -2.37 1.37 -1.90", "W -5.09 1.46 -1.94", "W -0.59 -3.73 -1.90", "W -3.37 4.16 -1.93", "W 3.10 -2.39 -4.15", "W 1.28 2.79 -4.16", "W 4.91 -3.69 -2.01", "W 3.12 1.48 -2.01", "W 4.05 -1.08 -2.01", "W 1.29 -4.97 -4.15", "W -0.53 0.19 -4.13", "W 2.21 0.20 -4.18", "W 0.37 -2.38 -4.12", "W 2.20 4.06 -2.00", "W -1.46 2.76 -4.12", "W 0.37 5.36 -4.17", "W -6.05 4.06 -1.99", "W -4.20 -1.17 -2.04"]}, "run_times": ["the ground state of a slab in VASP, in PBEsol and then RPBE and then r²SCAN (93 atoms): 6,174 s on 16 vCPUs (Intel Xeon).", "a core hole of a slab in VASP, in PBEsol and then RPBE and then r²SCAN, 12 runs (93 atoms): 5,006 to 9,767 s each on 16 vCPUs (AMD EPYC, Intel Xeon)."]}